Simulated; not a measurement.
{"formula": "Bi3In5S12", "space_group": "C2/m", "property": "lattice thermal conductivity", "of": {"temperature_K": 300}, "method": {"name": "the phonons' Boltzmann equation with three-phonon, four-phonon and isotope scattering, and wave-like tunnelling between branches, on forces from r²SCAN", "program": "The DFT code, phono3py 4.13 and FourPhonon 1.3, with our own scripts for the force constants", "known_error": "Our test against measurement left out runs that failed such a check."}, "notes": ["The crystal is taken as perfectly ordered, and any mixing of its elements on one kind of site, as in a solid solution, would usually lower the conductivity, and greatly if their masses differ widely.", "An element's sites are numbered in the order in which the structure lists them.", "Wavevectors q are in the reciprocal axes of the conventional cell.", "The vibrations are calculated without spin–orbit coupling, which can shift them with such heavy atoms.", "The remaining notes are on the crystal's structure and ground state.", "With spin–orbit coupling a gap in r²SCAN is usually too narrow, so it needn't be nearer the real one than the gap without."], "caution": "Some of these results are doubtful; see the notes after them.", "values": {"conductivity_W_per_m_K": null}, "structure": {"cell": {"a": 33.423, "b": 3.892, "c": 14.464, "beta": 90.36}, "sites": [["Bi", "4i", 0.1344, 0, 0.4855], ["Bi", "4i", 0.3228, 0, 0.7699], ["Bi", "4i", 0.447, 0, 0.2902], ["In", "2a", 0, 0, 0], ["In", "2c", 0, 0, 0.5], ["In", "4i", 0.0698, 0, 0.22], ["In", "4i", 0.2179, 0, 0.9161], ["In", "4i", 0.3264, 0, 0.2799], ["In", "4i", 0.4022, 0, 0.0059], ["S", "4i", 0.0057, 0, 0.3187], ["S", "4i", 0.0621, 0, 0.9013], ["S", "4i", 0.1144, 0, 0.6816], ["S", "4i", 0.1251, 0, 0.1028], ["S", "4i", 0.193, 0, 0.3482], ["S", "4i", 0.2217, 0, 0.7372], ["S", "4i", 0.2277, 0, 0.0902], ["S", "4i", 0.3185, 0, 0.4591], ["S", "4i", 0.3376, 0, 0.1016], ["S", "4i", 0.397, 0, 0.6897], ["S", "4i", 0.4472, 0, 0.4729], ["S", "4i", 0.4661, 0, 0.8947]], "relaxed_in": "r²SCAN", "starting_structure": "a calculated one from the Materials Project"}, "ground_state": {"method": "r²SCAN", "program": "dft", "energy_above_hull_meV_per_atom": 10, "magnetic_order": "none"}, "notes_on_the_results": {"notes": ["The conductivity isn't settled, since the mesh of phonons is too coarse for it.", "The solution itself came to 0.73 W/(m K), as a mean over directions. That and the figures below may be far off, and count as no values. The force constants were fitted to the forces in 70 randomly displaced supercells, with Born charges found by perturbation theory with r²SCAN.", "By direction, the solution came to 0.53 W/(m K) along a, 1.07 along b and 0.60 along c. These values by direction aren't settled, since the mesh of phonons is too coarse for them.", "The heat capacity is 1.64 MJ/(m³ K). In displacements as large as classical thermal motion's, the cubic forces are 18% of the harmonic ones. The strongest bonds set that figure, which says little of a loosely held atom. Over all the modes, most of which carry little heat, the phonons' widths are on average 5.3% of their frequencies. Four-phonon collisions make 13% of the scattering of those that carry the heat.", "Half of the heat is carried by phonons below 39 cm⁻¹, and nine tenths below 115, in a spectrum that reaches 338. Half is carried by free paths of over 4.9 nm, in modes that hold 1.6% of the heat capacity. Half is carried by phonons that are faster than 1.3 km/s, and half by those that live longer than 4.1 ps. These medians follow whichever modes still carry the heat, so more scattering can raise them.", "By frequency, in steps of 20 cm⁻¹ from zero, the shares of the heat are 30, 21, 22, 9, 5, 4, 1, 1, 1 and 1%, with 5% above 200. By branch, counted from the lowest at each wavevector, the first 6 carry 13, 19, 8, 2, 1 and 2%, and the other 114 together 55%.", "These are the 8 modes with the largest shares of the heat on this mesh of 126 wavevectors, each with its number of equivalent wavevectors, its frequency, speed and lifetime, and their joint share: branch 2 at q = (1/3, 0, 0), ×2, 7 cm⁻¹, 2.4 km/s, 160 ps, 7.5%; branch 3 at q = (1/3, 0, 0), ×2, 11 cm⁻¹, 3.1 km/s, 55 ps, 4.6%; branch 1 at q = (0, 0, 1/3), ×2, 15 cm⁻¹, 2.1 km/s, 26 ps, 3.4%; branch 2 at q = (1/3, 0, −1/3), ×2, 18 cm⁻¹, 2.1 km/s, 25 ps, 3.0%; branch 2 at q = (2/3, 0, 0), ×2, 13 cm⁻¹, 2.1 km/s, 48 ps, 2.4%; branch 1 at q = (1/3, 0, −1/3), ×2, 16 cm⁻¹, 1.6 km/s, 24 ps, 1.5%; branch 1 at q = (2/3, 0, −1/3), ×2, 18 cm⁻¹, 1.9 km/s, 18 ps, 1.4%; branch 8 at q = (1/3, 0, −1/3), ×2, 31 cm⁻¹, 2.3 km/s, 9.3 ps, 1.3%. The modes nearest Γ also stand for the longer waves that the mesh misses, so their shares, and those of the lowest frequencies, depend on the mesh.", "It would be 9% higher without four-phonon scattering, the same with one isotope of each element, and the same by relaxation times. Tunnelling between modes gives 43% of it, or 0.32 W/(m K), which is left out of the shares of the heat above. Our own correction for the longest sound waves, which phono3py's mesh samples poorly, has taken 4% off the conductivity. In grains of 100 nm, whose walls scatter every phonon, it is 0.67 W/(m K), or 92% as much. Of the heat in those grains, tunnelling aside, half is carried below 47 cm⁻¹ and nine tenths below 121, and the lowest three branches carry 32%. Tunnelling isn't calculated again for the mean values without four-phonon scattering, with one isotope of each element and in grains, but is held at 0.32 W/(m K).", "By the fitted force constants, the lowest optical mode at Γ is 26 cm⁻¹, moving the atoms mostly along b, with 78% of its kinetic energy on Bi (59% on Bi3 and 17% on Bi2) and 15% on In; and the lowest mode of the waves that double the cell, at the zone-boundary point q = (1, 0, 0), is 16 cm⁻¹, moving the atoms mostly along b, with 49% of its kinetic energy on Bi (22% on Bi2 and 15% on Bi1), 29% on In (11% on In3) and 22% on S. Under 40 cm⁻¹ the fit can be off by tens of cm⁻¹, and can hide a weak instability.", "At 300 K its phonons are strongly damped. Heat then also shifts their frequencies, which is left out, and can change the value by a third or more.", "A separate calculation of its harmonic spectrum, by frozen waves, found no imaginary mode at its own wavevectors.", "The remaining notes are on the crystal's structure and ground state.", "The ground state's band edges weren't searched for again with spin–orbit coupling, so its gap with that may be too wide.", "Spin–orbit coupling narrows the gap in r²SCAN little, if at all. In our tests on such compounds of Pb, Bi or Po, that gap was typically 20 to 30% narrower than HSE06's, which may itself be too wide."]}, "run_times": {"this_property": ["Drawing of randomly displaced supercells: 4 s on 4 vCPUs (AMD EPYC).", "r²SCAN single point, 74 runs: from 21 s (160 atoms, 1 k-point) to 4.4 min (200 atoms, 2×2×2 k-mesh) on 16 vCPUs (AMD EPYC), summing to 60 min.", "r²SCAN DFPT permittivity and Born charges with their ground state (40 atoms, 40 k-points, further k-points of its own for the field's response): 3.8 min on 16 vCPUs (AMD EPYC).", "phono3py and FourPhonon, phonon Boltzmann transport with three-phonon scattering and randomly sampled four-phonon processes, after a fit of force constants to given forces (40 atoms, 126 three-phonon q-points): 22 min on 16 vCPUs (AMD EPYC).", "Together these used 23 vCPU-hours."]}}